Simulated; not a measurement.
{"formula": "YSb", "space_group": "Fm-3m", "property": "Seebeck coefficient against doping and temperature", "of": {"carriers": "holes"}, "method": {"name": "Boltzmann equation at a constant relaxation time, on HSE06's bands with spin–orbit coupling, as our own script fitted them to its levels and r²SCAN's", "program": "The DFT code and BoltzTraP2 26.3.1", "known_error": "In our tests on five undoped semimetals at 300 K, it had the wrong sign in two, and missed the measured coefficients by 8 to 79 μV/K, while it gave another, Fe₂VAl, a false gap of about 1 eV. In later tests with the DFT code on ScAs and WSi₂, whose bands overlap by over 1 eV, it had the right signs, and missed their small coefficients by up to 7 μV/K. Our only test on a doped crystal whose bands overlap by over 0.1 eV in r²SCAN was Cu₃SbSe₄, which is really a semiconductor, and there it missed measured coefficients by up to 370 μV/K."}, "notes": ["Each mass is that of one parabolic band with as many holes and the same conductivity or Seebeck coefficient. Those are of the holes alone, and count the undoped crystal's own among them.", "While one sign of carrier conducts, the coefficient depends on how the relaxation time changes with energy, and not on its length. The second set of values has scattering in proportion to the density of states, which in doped crystals missed measurements by more, nearly always falling short, and sometimes had the wrong sign. Among undoped semimetals it had the measured sign in CoSi, NbP, NbAs, TaAs and ScAs, but on r²SCAN's bands not in Fe₂VAl.", "Doping only moves the Fermi level in the static crystal's bands, which is crude at 10²¹ per cm³. Phonon drag and polarons are left out, and whether the crystal can be so doped or so heated isn't calculated."], "caution": "Some of these results are doubtful; see the notes after them.", "structure": {"cell": {"a": 6.183}, "sites": [["Y", "4a", 0, 0, 0], ["Sb", "4b", 0.5, 0.5, 0.5]], "relaxed_in": "r²SCAN+rVV10", "starting_structure": "a measured one from the Crystallography Open Database"}, "values": {"net_doping_per_cm3": [1e+18, 1e+19, 1e+20, 1e+21], "seebeck_coefficient_microvolt_per_K": {"300 K": [-9, -8, -8, 6], "600 K": [-16, -16, -15, 11], "900 K": [-22, -22, -20, 16]}, "seebeck_coefficient_with_scattering_by_density_of_states_microvolt_per_K": {"300 K": [-4, -4, -4, 2], "600 K": [-7, -7, -7, -1], "900 K": [-9, -9, -9, -3]}, "conductivity_over_relaxation_time_1e18_per_ohm_m_s": {"300 K": [98, 98, 95, 87], "600 K": [99, 99, 96, 89], "900 K": [100, 100, 98, 92]}, "undoped_seebeck_coefficient_microvolt_per_K": {"300 K": -9, "600 K": -16, "900 K": -22}, "undoped_seebeck_coefficient_with_scattering_by_density_of_states_microvolt_per_K": {"300 K": -4, "600 K": -7, "900 K": -9}, "undoped_conductivity_over_relaxation_time_1e18_per_ohm_m_s": {"300 K": 98, "600 K": 99, "900 K": 100}, "undoped_carriers_of_each_sign_per_cm3": {"300 K": 3.9e+20, "600 K": 4e+20, "900 K": 4.2e+20}, "fermi_level_below_the_valence_band_top_eV": {"300 K": [0.79, 0.8, 0.82, 1.12], "600 K": [0.79, 0.8, 0.83, 1.12], "900 K": [0.8, 0.8, 0.83, 1.12]}, "conductivity_mass_in_electron_masses": {"300 K": [0.25, 0.25, 0.26, 0.34], "600 K": [0.25, 0.25, 0.26, 0.35], "900 K": [0.26, 0.26, 0.27, 0.35]}, "seebeck_mass_in_electron_masses": {"300 K": [0.26, 0.26, 0.27, 0.4], "600 K": [0.27, 0.27, 0.29, 0.42], "900 K": [0.29, 0.29, 0.3, 0.44]}, "highest_power_factor_over_relaxation_time_1e10_W_per_m_K2_s": {"300 K": 0.28, "600 K": 1.1, "900 K": 2.4}, "doping_at_that_power_factor_per_cm3": {"300 K": 1e+21, "600 K": 1e+21, "900 K": 1e+21}, "seebeck_coefficient_at_that_power_factor_microvolt_per_K": {"300 K": 6, "600 K": 11, "900 K": 16}, "overlap_of_these_bands_eV": 1.16}, "ground_state": {"method": "r²SCAN+rVV10", "program": "dft", "energy_above_hull_meV_per_atom": 0, "magnetic_order": "none"}, "notes_on_the_results": {"notes": ["The bands are r²SCAN's, corrected by a fit to HSE06's own levels at 58 k-points. Near the edges the fit misses a point that is left out of it by about 1 meV, on average.", "The bands have an overlap of 1.16 eV, against an overlap of 1.15 eV in r²SCAN with spin–orbit coupling. A narrow gap or an overlap can change much with the method, and these results with it.", "Within 0.3 eV of their top, the valence bands have maxima at Γ (one valley, shared by 2 bands).", "BoltzTraP2 interpolated the bands from 592 k-points that symmetry leaves distinct, and misses further points in and around the overlap by about 1 meV.", "If the real crystal has a gap, even HSE06 may leave it too narrow or closed, since the structure was relaxed without one, which can move the bonds that set it.", "The undoped crystal's own electrons and holes change the coefficient by 10 μV/K or more up to 10²⁰ per cm³ at 300 K, up to 10²¹ at 600 K and up to 10²¹ at 900 K, and the second set's often at heavier doping and lower temperature too. Those values, of which some even have their sign reversed, hang on the overlap, and on giving electrons and holes the same relaxation time.", "The undoped values hang on the overlap, and the coefficient above all on the assumption that electrons and holes have the same relaxation time.", "The highest power factor is sought among the dopings of 10¹⁷ to 10²¹ per cm³ that give the coefficient the carriers' own sign, and leave the Fermi level within 0.5 eV of the overlap. At 300, 600 and 900 K it is still rising at one of those limits. At 300, 600 and 900 K its coefficient is under 100 μV/K in size, so the carriers' own conduction of heat would leave a poor thermoelectric."]}, "run_times": {"this_property": ["r²SCAN single point, 2 runs (2 atoms): 3 s (6×6×6 k-mesh) and 5 s (15×15×15 k-mesh) on 4 vCPUs (AMD EPYC).", "r²SCAN single point with band energies (2 atoms, 9×9×9 k-mesh, bands at 132 k-points): 6 s on 4 vCPUs (AMD EPYC).", "r²SCAN+SOC single point with band energies, 7 runs (2 atoms, 1,024 k-points): from 7 s (bands at 10 k-points) to 29 s (bands at 239 k-points) on 4 vCPUs (AMD EPYC), summing to 92 s.", "Gaussian-process model of a hybrid's correction to the bands, 3 runs: 2 s each on 4 vCPUs (AMD EPYC), summing to 6 s.", "HSE06+SOC single point with band energies, 2 runs (2 atoms, 5×5×5 k-mesh, light settings): 1.9 min (bands at 20 k-points) and 2.6 min (bands at 28 k-points) on 16 vCPUs (AMD EPYC).", "BoltzTraP2, band interpolation and Boltzmann transport (2 atoms, 8 bands, 592 irreducible k-points): 44 s on 4 vCPUs (AMD EPYC).", "BoltzTraP2, band interpolation and search for valleys (2 atoms, 8 bands, 592 irreducible k-points): 43 s on 4 vCPUs (AMD EPYC).", "Together these used 86 vCPU-minutes."]}}